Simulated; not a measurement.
{"formula": "GaBO3", "space_group": "R-3c", "property": "relaxed structure and ground state", "method": {"name": "HSEsol", "program": "dft", "in_general": "The crystal is relaxed with density functional theory in a plane-wave PAW code, using HSEsol, a hybrid of PBEsol with a quarter of exact exchange at short range, with spin. DFT starts from a learned potential's guess (PET-MAD or PET-OMat) where that lies near the starting structure, and from the starting structure too where the guess goes far. A few collinear magnetic orders are tried wherever a moment survives, and the relaxation keeps the starting symmetry unless such an order lowers it. All this is at 0 K, for perfectly ordered crystals, without zero-point energy, spin–orbit coupling, a Hubbard U or long-range dispersion forces. Here r²SCAN relaxes each crystal first and searches its magnetic orders. HSEsol then relaxes it again on a coarser k-mesh, and its energy is corrected to the usual mesh by the change that r²SCAN shows between the two. In HSE06, where we tested it, that leaves an error of about 2 meV per atom in an insulator, and up to 20 in a metal. Where both functionals give a crystal no moments and a gap of over 0.15 eV, and r²SCAN shows that the coarser mesh displaces its structure, that is corrected in the same way.", "caveats": ["HSEsol keeps HSE06's screening length, which HSE06's authors chose partly by its agreement with 13 solids' measured band gaps, and this crystal may have been among them."]}, "values": {"volume_Å3_per_atom": 8.37, "density_g_per_cm3": 5.1, "formation_energy_eV_per_atom": -2.321, "band_gap_eV": 6.48, "least_direct_gap_eV": 6.48, "magnetic_order": "none"}, "structure": {"cell": {"a": 4.541, "c": 14.065}, "sites": [["Ga", "6b", 0, 0, 0], ["B", "6a", 0, 0, 0.25], ["O", "18e", 0.3016, 0, 0.25]], "relaxed_in": "HSEsol", "starting_structure": "a measured one from the Crystallography Open Database", "before_relaxation": {"space_group": "R-3c", "cell": {"a": 4.566, "c": 14.176}, "sites": [["Ga", "6b", 0, 0, 0], ["B", "6a", 0, 0, 0.25], ["O", "18e", 0.302, 0, 0.25]]}}, "measured": ["Measured at 100 K: a = 4.566 Å and c = 14.176 Å (Wang et al., Crystals, 2015; COD 1520321). The relaxed volume is 1.9% smaller. In the measured cell, the relaxed fractional coordinates put every atom within 0.01 Å of its measured place."], "notes_on_the_results": {"notes": ["Relaxed GaBO₃: space group R-3c, 10 atoms in the primitive cell, 8.37 Å³ per atom, 5.10 g/cm³", "Neighbours: Ga has 6 O at 1.98 Å [GaO₆ octahedron]. B has 3 O at 1.37 Å. O has 1 B at 1.37 Å and 2 Ga at 1.98 Å. The shortest Ga–Ga distance is 3.52 Å.", "Formation energy: −2.321 eV per atom, from α-Ga (space group Cmce), α-rhombohedral B (space group R-3m) and O₂ molecules.", "Magnetism: no moments.", "r²SCAN had relaxed the crystal to 8.57 Å³ per atom.", "Band gap (HSEsol): 6.48 eV, direct, at Γ. On this structure r²SCAN's gap is 5.34 eV, and direct."]}, "run_times": {"this_calculation": ["r²SCAN single point, 4 runs (10 atoms): from 8 s (50 k-points) to 15 s (448 k-points) on 4 vCPUs, summing to 43 s.", "r²SCAN relaxation (10 atoms, 100 k-points, 5 steps): 7 s on 4 vCPUs (Intel Xeon Platinum 8259CL).", "HSEsol relaxation (10 atoms, 50 k-points, 5 steps): 83 s on 16 vCPUs (AMD EPYC).", "r²SCAN single point with band energies, 2 runs (10 atoms, 100 k-points): 7 s (bands at 14 k-points) and 9 s (bands at 90 k-points) on 4 vCPUs (Intel Xeon).", "HSEsol single point with band energies (10 atoms, 4×4×4 k-mesh, bands at 1 k-point): 13 s on 16 vCPUs (Intel Xeon).", "Together these used 30 vCPU-minutes."]}}